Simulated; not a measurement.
{"formula": "V2Cu3Sb4", "space_group": "P6_3/mmc", "property": "altermagnetism and spin splitting", "method": {"name": "r²SCAN", "program": "dft", "known_error": "Its classing of a given order agreed with a second analysis for all 137 antiferromagnets in our tests, and r²SCAN overstated the largest splitting by 40% in the one metal that we set against photoemission (Yang et al., arXiv:2405.12575)."}, "notes": ["A mean splitting is over a k-mesh with points where symmetry allows no splitting, which in our tests made it typically 5% too low, and can hide most of a small one.", "The search can miss an order that alternates from cell to cell, which would be no altermagnet. In our tests on 166 altermagnets that such a search had put below all other sorts of order, a missed one cut that lead by over 25% in a quarter of them, and lay below the altermagnet in two.", "The remaining notes are on the crystal's structure and ground state.", "r²SCAN can give a metal moments that are too large, or that the real one lacks, and can choose the wrong order."], "values": {"is_altermagnet": true, "largest_spin_moment_within_a_sphere_μB": 1.38, "wave_type": "g", "mean_splitting_in_the_top_1_eV_of_filled_states_eV": 0.029, "mean_splitting_in_the_bottom_1_eV_of_empty_states_eV": 0.036, "largest_splitting_in_those_filled_states_eV": 0.276, "largest_spin_polarisation_of_a_current_percent": 0, "is_clearly_below_other_sorts_of_order": false, "best_other_order_less_best_altermagnet_meV_per_magnetic_atom": 3.9}, "structure": {"cell": {"a": 8.548, "c": 5.295}, "sites": [["V", "2a", 0, 0, 0], ["V", "2c", "1/3", "2/3", 0.25], ["Cu", "6g", 0.5, 0, 0], ["Sb", "2d", "1/3", "2/3", 0.75], ["Sb", "6h", 0.1568, 0.3136, 0.25]], "relaxed_in": "r²SCAN", "starting_structure": "a calculated one from the Materials Project"}, "ground_state": {"method": "r²SCAN", "program": "dft", "energy_above_hull_meV_per_atom": 37, "magnetic_order": "antiferromagnetic"}, "notes_on_the_results": {"notes": ["In the calculated order, spins are opposed in all of the V1–V1 pairs at 2.65 Å. An element's sites are numbered as they come in the structure. The real crystal's pattern can be another.", "It is an altermagnet, of g-wave type. No translation or inversion takes one spin's atoms to the other's, but a sixfold screw rotation does. So the two spins' bands are split, with a sign that changes across four surfaces through Γ. Of the orders that were searched, the best that isn't an altermagnet lies within 4 meV per V of it, which is too close to rank. That compares the best order of each sort on the structure and k-points of the search's rougher runs, and so leaves out what each gains by relaxing. Some planes of its magnetic atoms lie 4.3 Å apart, and with the spins reversed in every other period across those it would be no altermagnet. With no atom moved, that order lies 5.3 meV per V higher. The energy that is given for the best other order counts that one too.", "The splittings leave out spin–orbit coupling, and are between each band and the same band of the other spin at its k-point. The largest splitting found in the top 1 eV of the filled states is 0.28 eV, between −0.59 and −0.31 eV from the Fermi level, at a point near k = (0.38, 0, 0.15). Bands are paired in order of energy, which understates a splitting where they cross. By its symmetry, a current is unpolarised in every direction. Here k is in the reciprocal axes of the conventional cell."]}, "run_times": {"this_property": ["r²SCAN single point, 2 runs (spin-polarised): 39 s (18 atoms, 252 k-points) and 1.7 min (36 atoms, 126 k-points) on 16 vCPUs (AMD EPYC)."]}}